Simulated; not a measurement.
{"formula": "BaAg2SiSe3S", "space_group": "P1", "property": "quasiparticle band gap", "method": {"name": "G₀W₀ from r²SCAN with the DFT code's correction for the incomplete basis, without phonons or spin–orbit coupling, but for the values that name the coupling", "program": "The DFT code, with the basis correction from", "known_error": "In our tests on 29 compounds of Ag, G₀W₀ from r²SCAN with the basis correction and the self-energy's diagonal alone missed 16 measured band gaps by 0.2 eV on average (by 7% in the median) and by 0.4 at worst, and was too wide in 4 and too narrow in 12. It lay from 0.27 eV below to 0.70 eV above the 13 measured optical gaps, which excitons can lower, and differed from them by 9% in the median. Spin–orbit coupling was included in those tests."}, "notes": ["For the gap with spin–orbit coupling, each band edge is moved as the coupling moves it in r²SCAN.", "Coordinates of k are in the reciprocal axes of the conventional cell."], "values": {"band_gap_eV": 1.71, "gap_type": "indirect", "valence_top_at": "zone-boundary point k = (0.5, 0.5, −0.5)", "conduction_bottom_at": "Γ", "least_direct_gap_eV": 2.1, "least_direct_gap_at": "zone-boundary point k = (0.5, 0.5, −0.5)", "numerical_error_eV": 0.25, "quasiparticle_weight_at_valence_top": 0.78, "quasiparticle_weight_at_conduction_bottom": 0.8, "gap_between_the_same_states_in_r²SCAN_eV": 0.91, "gap_between_the_same_states_with_bare_exchange_eV": 7.0, "band_gap_with_spin_orbit_eV": 1.7, "least_direct_gap_with_spin_orbit_eV": 2.1}, "structure": {"cell": {"a": 6.339, "b": 6.43, "c": 6.42, "alpha": 112.78, "beta": 114.26, "gamma": 101.07}, "sites": [["Ag", "1a", 0, 0, 0], ["Ag", "1a", 0.3669, 0.3692, 0.9712], ["Ba", "1a", 0.1791, 0.6934, 0.476], ["Si", "1a", 0.6983, 0.1868, 0.4789], ["Se", "1a", 0.3526, 0.8413, 0.1019], ["Se", "1a", 0.6511, 0.5294, 0.4799], ["Se", "1a", 0.7193, 0.2191, 0.8541], ["S", "1a", 0.0312, 0.1668, 0.4844]], "relaxed_in": "r²SCAN+rVV10", "starting_structure": "a calculated one from the Open Quantum Materials Database"}, "ground_state": {"method": "r²SCAN+rVV10", "program": "dft", "energy_above_hull_meV_per_atom": 8, "band_gap_eV": 0.86, "magnetic_order": "none"}, "notes_on_the_results": {"notes": ["G₀W₀ starts from r²SCAN without rVV10, whose gap on this structure is 0.91 eV.", "On 64 k-points, with the screening and the empty bands cut off at 100 eV, G₀W₀'s gap is an unconverged 1.42 eV between the final edge states. Extrapolating the mesh, from 27 and 64 points, changes that by −0.02 eV. The DFT code's own correction for the incomplete basis, taken from two further runs on that finer mesh, one without it and one with it and with the program's own choice of bands and screening cutoff, changes it by +0.31 eV. The numerical error is about ±0.25 eV, mostly from the basis. The basis's share of that error isn't measured for this crystal, but is taken as 40% of the correction, and at least 0.25 eV.", "The compact d levels of Ag converge very slowly with the basis in GW, so where they form a band edge, the gap rests on the DFT code's correction for that basis, and may be off by a few tenths of an eV.", "Spin–orbit coupling changes r²SCAN's gap by under 0.02 eV.", "As is usual, this G₀W₀ takes only the self-energy's diagonal, and linearises the quasiparticle equation. The weights Z are from the runs without the basis correction.", "The DFT code gives the quasiparticle levels and their correction for the basis, and our own scripts extrapolate them in k-points and interpolate them onto a denser mesh of k-points."]}, "run_times": {"this_property": ["G₀W₀@r²SCAN quasiparticle energies with their ground state (8 atoms, 3×3×3 k-mesh, 507 bands, 100 eV screening cutoff): 21 s on 16 vCPUs (Intel Xeon).", "G₀W₀@r²SCAN quasiparticle energies with their ground state (8 atoms, 4×4×4 k-mesh, 507 bands, 100 eV screening cutoff): 26 s on 60 vCPUs (Intel Xeon).", "r²SCAN+rVV10 single point with band energies (8 atoms, 5×5×5 k-mesh, bands at 40 k-points): 11 s on 16 vCPUs (Intel Xeon).", "G₀W₀@r²SCAN quasiparticle energies without the basis correction, with their ground state (8 atoms, 4×4×4 k-mesh, 507 bands, 100 eV screening cutoff): 17 min on 4 vCPUs (Intel Xeon).", "G₀W₀@r²SCAN quasiparticle energies with the basis correction, with their ground state (8 atoms, 4×4×4 k-mesh, 315 bands, 100 eV screening cutoff): 13 min on 4 vCPUs (Intel Xeon).", "r²SCAN single point (8 atoms, 4×4×4 k-mesh): 16 s on 4 vCPUs (AMD EPYC).", "r²SCAN single point (8 atoms, 6×6×6 k-mesh): 13 s on 16 vCPUs (AMD EPYC).", "r²SCAN single point with band energies (8 atoms, 5×5×5 k-mesh, bands at 373 k-points): 21 s on 16 vCPUs (AMD EPYC).", "r²SCAN single point with band energies (8 atoms, 5×5×5 k-mesh, bands at 30 k-points): 35 s on 4 vCPUs (AMD EPYC).", "r²SCAN+SOC single point with band energies (8 atoms, 96 k-points, with a search for the band edges over many further k-points): 23 s on 16 vCPUs (Intel Xeon).", "Together these used 2.9 vCPU-hours."]}}